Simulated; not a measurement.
{"step": "CCHCHCHCC* → CCHCHCHC* + C*", "face": "Rh(211)", "about": "Part of a network of reactions for the thermal atomic layer deposition of Rh on itself. The slab was cut from the crystal at rev-vdW-DF2's lattice (a = 3.811 Å), and is 8.4 Å thick, with its lowest 50% of atoms held. It has (111) terraces three atoms wide, between (100) steps. In rev-vdW-DF2's tests of this slab with Cl, CO and an adatom, a finer k-mesh than the energies' moved an energy of adsorption by up to 0.02 eV (1.3%), a wider cell (where the site was the same) by 0.006 eV (0.4%), and more held layers by 0.03 eV (1.7%), where the percentages are of those energies' mean size. The clean slab has no moment in rev-vdW-DF2, but r²SCAN+rVV10 has a magnetic state that is 2 meV an atom lower, which isn't used.", "method": "Plane-wave PAW DFT in our DFT code. rev-vdW-DF2 made the structures and vibrations, from starts that learned potentials proposed, and r²SCAN+rVV10, optB88-vdW and RPBE are single points on those structures. optB88-vdW is close kin to rev-vdW-DF2, so their agreement shows little, and RPBE has no dispersion, so it binds large fragments too weakly. A star marks what is adsorbed. Each fragment is alone in its cell on a clean face, where a film that grows is crowded and rough. Energies are electronic, with no zero-point energy unless they say so. The slab is Rh72, with its lowest 36 atoms held, in a cell of 1.07 nm² by 25 Å, with a dipole correction. Its k-mesh is 2×2 shifted for structures and 3×3 for energies, which are extrapolated from a Gaussian smearing of 0.2 eV. Each energy had a search for lower electronic states. rev-vdW-DF2's also tested for a magnet, and the other methods have spin only where it found one. Wavenumbers are with the slab held still, so by the reduced mass the stretch of a bond to one of its atoms is too low, by up to about half where that atom is much the lighter. Reactants and products are each at their lowest found, and apart, from runs that aren't among those timed here. Atoms count as bonded within 1.22 times the sum of their covalent radii plus 0.1 Å, and hollows of different stacking aren't told apart.", "search": "The learned potential PET-MAD began 18 scans and 40 guesses with the bonds half made, and refined the lowest, which it also tried at 24 other places. Another learned potential climbed from 32 copies of the lowest tops. DFT tried 2 of the lowest paths, and a lower one may exist. Moves between sites and conformers are taken to be faster than the step. One calculator jumped between all these structures, which is the likely cause of any warning on its trajectory's energy.", "known_errors": ["Against 15 barriers of small molecules on Ru, Rh, Ir and NiAl, derived from measurements (three are those of functionals that match molecular beams, one of them RPBE), the mean absolute error was 0.41 eV (46% of the mean size) in rev-vdW-DF2, 0.50 (55%) in r²SCAN+rVV10, 0.35 (39%) in optB88-vdW and 0.16 (18%) in RPBE. On average rev-vdW-DF2 put the 7 from the gas 0.56 eV (77%) too low, the 5 splittings on the surface 0.29 eV (31%) too low and the 3 recombinations 0.28 eV (22%) too high. In rev-vdW-DF2, 29 differences between them of over 0.2 eV (0.87 on average) were 58% off, and 86% had the right sign. So rev-vdW-DF2 missed our pass mark (0.2 eV and 25%, with differences under 50% off and 85% right in sign). RPBE met it. Trends between faces are barely tested. No measured case had a halogen, a precursor or a large ligand, or was on Mo or a silicide.", "A random 162 steps were searched again on PET-MAD alone, about three times as hard and from another seed. In rev-vdW-DF2 its top was over 0.1 eV lower (about 14% of a typical barrier) in 24, and that much higher in 11. Only 10 of the lower ones were converged saddles that lead to the products, and those were at most 0.5 eV lower.", "As a test of the program alone, VASP made r²SCAN+rVV10 single points on the same structures for 1099 steps of smaller fragments without spin. Its barriers differed from our DFT code's by a mean 0.004 eV (0.6% of their mean size), and by at most 0.03."], "outcome": "The top is a saddle that was converged on DFT's forces, with a negative curvature along its mode. DFT relaxations from its two sides gave the structures before and after it. Those could stop at 0.05 eV/Å, so either may be a shelf and no true minimum.", "top_above_the_reactants_eV": {"rev-vdW-DF2": 1.23, "r²SCAN+rVV10": 1.29, "optB88-vdW": 1.25, "RPBE": 1.14, "range": "0.15 eV, 12% of their mean size (0.06 eV without RPBE)"}, "reaction_energy_eV": {"rev-vdW-DF2": -0.65, "r²SCAN+rVV10": -0.75, "optB88-vdW": -0.59, "RPBE": -0.55, "range": "0.20 eV, 31% of their mean size (0.16 eV without RPBE)", "signs": "agree"}, "rates": {"about": "By transition-state theory, at kT/h over the highest in free energy of the top and the two sides, with no tunnelling, diffusion or count of equivalent paths. Where two fragments meet, a constant is per site, and is to be multiplied by both coverages. The adsorbate's atoms vibrate harmonically on a rigid slab, with imaginary modes and those under 50 cm⁻¹ raised to that, which understates the entropy of what is loosely bound.", "°C": [200, 300, 400], "forward": {"rev-vdW-DF2_zero_point_change_to_the_top_eV": -0.06, "rev-vdW-DF2_prefactor_over_the_top_at_300_°C_per_s": "1.7e+13", "log10_rate_constant_per_s": {"rev-vdW-DF2": [0.7, 2.9, 4.5], "r²SCAN+rVV10": [0.1, 2.5, 4.1], "optB88-vdW": [0.5, 2.8, 4.4], "RPBE": [1.6, 3.7, 5.2], "range": [1.5, 1.2, 1.1], "range_without_RPBE": [0.6, 0.4, 0.4]}}, "backward": {"rev-vdW-DF2_zero_point_change_to_the_top_eV": -0.01, "rev-vdW-DF2_prefactor_over_the_top_at_300_°C_per_s": "1.7e+13", "log10_rate_constant_per_s": {"rev-vdW-DF2": [-6.8, -3.3, -0.8], "r²SCAN+rVV10": [-8.4, -4.6, -1.9], "optB88-vdW": [-6.3, -2.8, -0.4], "RPBE": [-4.8, -1.6, 0.6], "range": [3.6, 3.0, 2.5], "range_without_RPBE": [2.1, 1.8, 1.5]}}}, "in_rev-vdW-DF2": {"apart": {"CCHCHCHCC*": "C to 3 Rh (×2); C to 2 Rh; C to 1 Rh (×3)", "C*": "C to 5 Rh", "CCHCHCHC*": "C to 3 Rh (×2); C to 1 Rh (×2); C to 2 Rh"}, "along_the_path": {"before": {"eV_against_the_top_on_the_structures_mesh": -1.09, "parting_C1–C2_Å": 1.42, "bonded": "C to 4 Rh; C to 2 Rh; C to 1 Rh (×3); C to 3 Rh"}, "top": {"eV_against_the_top_on_the_structures_mesh": 0.0, "parting_C1–C2_Å": 1.97, "bonded": "C to 4 Rh; C to 3 Rh (×2); C to 1 Rh (×2)"}, "after": {"eV_against_the_top_on_the_structures_mesh": -0.96, "parting_C1–C2_Å": 2.94, "bonded": "C to 5 Rh; C to 3 Rh (×2); C to 1 Rh (×2)"}}, "at_the_top": {"bonds_to_the_slab_Å": {"C1–Rh(s)": [2.0, 2.03, 2.06, 2.1], "C2–Rh(s)": [1.95, 2.0, 2.28], "C3–Rh(s)": [2.31], "C7–Rh(s)": [2.29], "C9–Rh(s)": [1.95, 1.99, 2.01]}, "own_bonds_Å": {"C2–C3": 1.43, "C3–H4": 1.09, "C3–C5": 1.42, "C5–H6": 1.09, "C5–C7": 1.42, "C7–H8": 1.09, "C7–C9": 1.43}, "bader_charge_e": -0.95, "bader_charges_e": {"C1": -0.43, "C2": -0.25, "C3": -0.05, "H4": 0.07, "C5": -0.01, "H6": 0.05, "C7": -0.06, "H8": 0.06, "C9": -0.34}, "work_function_eV": {"clean": 5.15, "with_it": 4.64}, "d_band_centre_of_the_bonded_atoms_when_clean_eV": -1.73, "largest_move_of_a_slab_atom_Å": 0.2, "wavenumbers_cm-1": "524i 117 196 257 295 373 388 427 432 465 514 516 604 729 806 814 901 968 1107 1165 1177 1313 1389 1406 3044 3047 3076", "structure_Å": "C1 0.00 0.00 0.04; C2 1.84 0.64 0.34; C3 2.73 0.27 1.40; H4 2.75 -0.77 1.73; C5 3.42 1.24 2.17; H6 4.06 0.85 2.98; C7 3.32 2.65 2.04; H8 3.73 3.26 2.84; C9 2.59 3.26 0.98; Rh(s) -0.60 1.46 -1.29; Rh(s) 1.49 -0.29 -1.40; Rh(s) 0.08 -2.00 0.07; Rh(s) -2.01 -0.29 0.08; Rh(s) 1.79 2.35 -0.60; Rh(s) 3.94 0.53 -0.55; Rh(s) 4.39 3.15 0.08; Rh(s) 2.14 4.94 0.10"}}, "run_times": ["a search for a fragment's poses with the learned potential PET-MAD (81 atoms): 765 s on 16 vCPUs (AMD EPYC).", "a search for a step's saddles with the learned potential PET-MAD (81 atoms): 408 s on 16 vCPUs (AMD EPYC).", "rev-vdW-DF2 search for a saddle and its ends in our DFT code, with the learned potential PET-MAD choosing the steps, 2 runs (81 atoms): 456 to 942 s each on 16 vCPUs (AMD EPYC).", "rev-vdW-DF2 relaxation of a slab in our DFT code (72 atoms): 34 s on 16 vCPUs (AMD EPYC).", "rev-vdW-DF2 single point on a slab in our DFT code, with a search for lower electronic states, 3 runs (72 to 81 atoms): 25 to 522 s each on 16 vCPUs (AMD EPYC).", "r²SCAN+rVV10 single point on a slab in our DFT code, with a search for lower electronic states, 2 runs (72 to 81 atoms): 122 to 167 s each on 16 vCPUs (AMD EPYC).", "optB88-vdW single point on a slab in our DFT code, with a search for lower electronic states, 2 runs (72 to 81 atoms): 38 to 64 s each on 16 vCPUs (AMD EPYC).", "RPBE single point on a slab in our DFT code, with a search for lower electronic states, 2 runs (72 to 81 atoms): 29 to 54 s each on 16 vCPUs (AMD EPYC).", "searches for saddles and their ends with a learned potential, and not DFT (81 atoms): 28 s on one shared H100.", "rev-vdW-DF2 force constants of an adsorbate by finite differences in our DFT code, 2 runs (81 atoms): 630 to 844 s each on 16 vCPUs (AMD EPYC, Intel Xeon)."]}